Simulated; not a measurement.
{"step": "Ir(CH2CHCH2)(CO)3* → Ir(CH2CCH2)(CO)3* + H*", "face": "Ir(211)", "about": "Part of a network of reactions for the thermal atomic layer deposition of Ir on itself. The slab was cut from the crystal at rev-vdW-DF2's lattice (a = 3.859 Å), and is 8.5 Å thick, with its lowest 50% of atoms held. It has (111) terraces three atoms wide, between (100) steps. In rev-vdW-DF2's tests of this slab with Cl, CO and an adatom, a finer k-mesh than the energies' moved an energy of adsorption by up to 0.008 eV (0.4%), a wider cell (where the site was the same) by 0.009 eV (0.5%), and more held layers by 0.02 eV (1.2%), where the percentages are of those energies' mean size.", "method": "Plane-wave PAW DFT in our DFT code. rev-vdW-DF2 made the structures and vibrations, from starts that learned potentials proposed, and r²SCAN+rVV10, optB88-vdW and RPBE are single points on those structures. optB88-vdW is close kin to rev-vdW-DF2, so their agreement shows little, and RPBE has no dispersion, so it binds large fragments too weakly. A star marks what is adsorbed. Each fragment is alone in its cell on a clean face, where a film that grows is crowded and rough. Energies are electronic, with no zero-point energy unless they say so. The slab is Ir120, with its lowest 60 atoms held, in a cell of 1.82 nm² by 27.5 Å, with a dipole correction. Its k-mesh is 2×2 shifted for structures and 2×2 shifted for energies, which are extrapolated from a Gaussian smearing of 0.2 eV. Each energy had a search for lower electronic states. rev-vdW-DF2's also tested for a magnet, and the other methods have spin only where it found one. Wavenumbers are with the slab held still, so by the reduced mass the stretch of a bond to one of its atoms is too low, by up to about half where that atom is much the lighter. Reactants and products are each at their lowest found, and apart, from runs that aren't among those timed here. For a metal complex that any cycle doses, a whole silane, H2, O2, O3 and N2O, that is only among the forms in which it lands from the gas. Free molecules and solids were relaxed in rev-vdW-DF2 too, in cells and meshes of their own, and each method has one cutoff for them and the slab. Atoms count as bonded within 1.22 times the sum of their covalent radii plus 0.1 Å, and hollows of different stacking aren't told apart.", "search": "The learned potential PET-MAD began 18 scans and 40 guesses with the bonds half made, and refined the lowest, which it also tried at 24 other places. Another learned potential climbed from 32 copies of the lowest tops. A second search began from a low pose of Ir(CH2CHCH2)(CO)3* that DFT had relaxed, and DFT also tried pulling that apart. DFT tried 2 of the lowest paths, and a lower one may exist. Moves between sites and conformers are taken to be faster than the step. One calculator jumped between all these structures, which is the likely cause of any warning on its trajectory's energy.", "known_errors": ["Against 15 barriers of small molecules on Ru, Rh, Ir and NiAl, derived from measurements (three are those of functionals that match molecular beams, one of them RPBE), the mean absolute error was 0.41 eV (46% of the mean size) in rev-vdW-DF2, 0.50 (55%) in r²SCAN+rVV10, 0.35 (39%) in optB88-vdW and 0.16 (18%) in RPBE. On average rev-vdW-DF2 put the 7 from the gas 0.56 eV (77%) too low, the 5 splittings on the surface 0.29 eV (31%) too low and the 3 recombinations 0.28 eV (22%) too high. In rev-vdW-DF2, 29 differences between them of over 0.2 eV (0.87 on average) were 58% off, and 86% had the right sign. So rev-vdW-DF2 missed our pass mark (0.2 eV and 25%, with differences under 50% off and 85% right in sign). RPBE met it. Trends between faces are barely tested. No measured case had a halogen, a precursor or a large ligand, or was on Mo or a silicide.", "In all 26 whole reactions that were checked against tabulated enthalpies (of metal halides, carbonyls and RuO₄), all four methods put the way from the gaseous precursor to the film too far uphill, by a mean 1.6 to 1.9 eV a molecule (47% to 57% of the mean size). Their spread doesn't show this error, and how it's shared among the steps is unknown.", "A random 162 steps were searched again on PET-MAD alone, about three times as hard and from another seed. In rev-vdW-DF2 its top was over 0.1 eV lower (about 14% of a typical barrier) in 24, and that much higher in 11. Only 10 of the lower ones were converged saddles that lead to the products, and those were at most 0.5 eV lower.", "As a test of the program alone, VASP made r²SCAN+rVV10 single points on the same structures for 1099 steps of smaller fragments without spin. Its barriers differed from our DFT code's by a mean 0.004 eV (0.6% of their mean size), and by at most 0.03."], "outcome": "The top is a saddle that was converged on DFT's forces, with a negative curvature along its mode. DFT relaxations from its two sides gave the structures before and after it. Those could stop at 0.05 eV/Å, so either may be a shelf and no true minimum.", "top_above_the_reactants_eV": {"rev-vdW-DF2": 0.62, "r²SCAN+rVV10": 0.58, "optB88-vdW": 0.64, "RPBE": 0.53, "range": "0.11 eV, 19% of their mean size (0.06 eV without RPBE)"}, "top_above_the_free_molecule_eV": {"rev-vdW-DF2": -3.94, "r²SCAN+rVV10": -4.69, "optB88-vdW": -3.78, "RPBE": -1.67, "range": "3.02 eV, 86% of their mean size (0.91 eV without RPBE)", "signs": "agree"}, "reaction_energy_eV": {"rev-vdW-DF2": -0.54, "r²SCAN+rVV10": -0.64, "optB88-vdW": -0.52, "RPBE": -0.67, "range": "0.15 eV, 25% of their mean size (0.12 eV without RPBE)", "signs": "agree"}, "rates": {"about": "By transition-state theory, at kT/h over the highest in free energy of the top and the two sides, with no tunnelling, diffusion or count of equivalent paths. Where two fragments meet, a constant is per site, and is to be multiplied by both coverages. The adsorbate's atoms vibrate harmonically on a rigid slab, with imaginary modes and those under 50 cm⁻¹ raised to that, which understates the entropy of what is loosely bound.", "°C": [200, 300, 400], "forward": {"rev-vdW-DF2_zero_point_change_to_the_top_eV": -0.06, "rev-vdW-DF2_prefactor_over_the_top_at_300_°C_per_s": "8.8e+12", "log10_rate_constant_per_s": {"rev-vdW-DF2": [7.0, 8.0, 8.8], "r²SCAN+rVV10": [7.4, 8.4, 9.1], "optB88-vdW": [6.8, 7.9, 8.7], "RPBE": [7.9, 8.9, 9.5], "range": [1.1, 1.0, 0.8], "range_without_RPBE": [0.6, 0.5, 0.4]}}, "backward": {"rev-vdW-DF2_zero_point_change_to_the_top_eV": 0.01, "rev-vdW-DF2_prefactor_over_the_top_at_300_°C_per_s": "3.9e+12", "log10_rate_constant_per_s": {"rev-vdW-DF2": [0.1, 2.3, 3.9], "r²SCAN+rVV10": [-0.5, 1.8, 3.4], "optB88-vdW": [0.1, 2.3, 3.9], "RPBE": [-0.3, 2.0, 3.6], "range": [0.6, 0.5, 0.5], "range_without_RPBE": [0.6, 0.5, 0.5]}}, "from_the_gas": {"about": "Of an ideal gas that is trapped at every collision, and then either leaves or takes this step, on 15 sites a nm².", "collisions_per_site_and_s_at_10_Pa": [4500.0, 4100.0, 3800.0], "log10_chance_per_collision": {"rev-vdW-DF2": [0.0, 0.0, 0.0], "r²SCAN+rVV10": [0.0, 0.0, 0.0], "optB88-vdW": [0.0, 0.0, 0.0], "RPBE": [0.0, 0.0, 0.0], "range": [0.0, 0.0, 0.0], "range_without_RPBE": [0.0, 0.0, 0.0]}}}, "in_rev-vdW-DF2": {"apart": {"Ir(CH2CHCH2)(CO)3*": "Ir to 4 Ir; C to 2 Ir; C to 1 Ir (×4)", "Ir(CH2CCH2)(CO)3*": "Ir to 4 Ir; C to 1 Ir (×5)", "H*": "H to 2 Ir"}, "along_the_path": {"before": {"eV_against_the_top_on_the_structures_mesh": -0.04, "parting_C5–H6_Å": 1.22, "bonded": "Ir to 4 Ir; C to 1 Ir (×3); C to 2 Ir; H to 1 Ir"}, "top": {"eV_against_the_top_on_the_structures_mesh": 0.0, "parting_C5–H6_Å": 1.44, "bonded": "Ir to 4 Ir; C to 1 Ir (×3); C to 2 Ir; H to 1 Ir"}, "after": {"eV_against_the_top_on_the_structures_mesh": -0.66, "parting_C5–H6_Å": 2.71, "bonded": "Ir to 4 Ir; C to 1 Ir (×3); C to 2 Ir; H to 2 Ir"}}, "at_the_top": {"bonds_to_the_slab_Å": {"Ir1–Ir(s)": [2.73, 2.81, 2.84, 2.96], "C2–Ir(s)": [2.15], "C5–Ir(s)": [2.11, 2.2], "H6–Ir(s)": [1.69], "C10–Ir(s)": [1.95], "C14–Ir(s)": [1.99]}, "own_bonds_Å": {"C2–C5": 1.44, "Ir1–C7": 2.17, "C5–C7": 1.48, "Ir1–C10": 2.16, "C10–O11": 1.18, "Ir1–C12": 1.86, "C12–O13": 1.16, "Ir1–C14": 2.12, "C14–O15": 1.18}, "bader_charge_e": -0.35, "bader_charges_e": {"Ir1": 0.46, "C2": -0.1, "C5": -0.2, "C7": -0.08, "C10": 0.83, "O11": -1.09, "C12": 0.97, "O13": -1.09, "C14": 0.83, "O15": -1.08}, "work_function_eV": {"clean": 5.53, "with_it": 5.42}, "d_band_centre_of_the_bonded_atoms_when_clean_eV": -2.12, "largest_move_of_a_slab_atom_Å": 0.27, "wavenumbers_cm-1": "602i 45 57 66 75 96 102 120 178 205 222 248 284 317 368 388 393 413 424 450 470 485 495 504 557 581 651 755 799 912 936 1021 1098 1162 1273 1412 1431 1779 1794 1856 1993 2969 3018 3039 3099", "structure_Å": "Ir1 0.00 0.00 1.23; C2 -3.45 -0.09 2.11; H3 -4.54 -0.03 2.12; H4 -3.02 -0.75 2.87; C5 -2.69 1.06 1.69; H6 -3.56 2.21 1.76; C7 -1.35 1.38 2.23; H8 -1.27 1.26 3.32; H9 -1.02 2.38 1.94; C10 1.88 -1.04 1.43; O11 2.43 -1.42 2.40; C12 -0.43 -1.09 2.67; O13 -0.68 -1.79 3.56; C14 1.26 1.68 1.53; O15 1.61 2.22 2.52; Ir(s) -0.49 0.03 -1.46; Ir(s) 1.40 1.81 -0.45; Ir(s) 1.99 -0.94 -0.52; Ir(s) -2.71 -0.47 0.12; Ir(s) -3.31 2.30 0.09"}}, "notes": ["Whatever has over nine atoms other than H is in a wider cell than the rest. Each energy is taken against its own cell's clean slab."], "doubts": ["Some of these results are doubtful; see the notes after them."], "notes_on_the_results": {"doubts": ["On PET-MAD the molecule broke as it landed in 45 of 112 tries, so it probably also has a faster way to split than this one."]}, "run_times": ["a search for a fragment's poses with the learned potential PET-MAD (135 atoms): 3,996 s on 16 vCPUs (Intel Xeon).", "a search for a step's saddles with the learned potential PET-MAD, 2 runs (135 atoms): 2,088 to 3,120 s each on 16 vCPUs (AMD EPYC).", "rev-vdW-DF2 search for a saddle and its ends in our DFT code, with the learned potential PET-MAD choosing the steps, 4 runs (135 atoms): 1,763 to 11,654 s each on 16 vCPUs (AMD EPYC, Intel Xeon).", "rev-vdW-DF2 relaxation of a slab in our DFT code (120 atoms): 117 s on 16 vCPUs (AMD EPYC).", "rev-vdW-DF2 single point on a slab in our DFT code, with a search for lower electronic states, 3 runs (120 to 135 atoms): 104 to 1,020 s each on 16 vCPUs (AMD EPYC).", "r²SCAN+rVV10 single point on a slab in our DFT code, with a search for lower electronic states, 2 runs (120 to 135 atoms): 311 to 341 s each on 16 vCPUs (AMD EPYC).", "optB88-vdW single point on a slab in our DFT code, with a search for lower electronic states, 2 runs (120 to 135 atoms): 120 to 308 s each on 16 vCPUs (AMD EPYC, Intel Xeon).", "RPBE single point on a slab in our DFT code, with a search for lower electronic states, 2 runs (120 to 135 atoms): 76 to 90 s each on 16 vCPUs (AMD EPYC).", "searches for saddles and their ends with a learned potential, and not DFT (135 atoms): 35 s on one shared H100.", "rev-vdW-DF2 force constants of an adsorbate by finite differences in our DFT code, 3 runs (135 atoms): 1,751 to 2,651 s each on 16 vCPUs (AMD EPYC, Intel Xeon)."]}